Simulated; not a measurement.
{"material": "amorphous B₇₆Si₁₉H₅ at 1.987 g/cm³", "family": "covalent amorphous films", "design": {"base": "B", "second": "H", "second_percent": 5, "third": "Si", "third_percent": 19, "fourth": null, "fourth_percent": 0, "packing": 84}, "nominal_atomic_percent": {"B": 76.0, "H": 5.0, "Si": 19.0}, "method": "One cell of this glass, which learned potentials quenched from the melt and DFT then relaxed. One cell's values scatter about the glass's. Springs hindered gas molecules from forming while it was hot, and where there is Si they also hinder any O from bonding to C or H. The density is an input. So fast a quench leaves far more dangling bonds than a real film has, and the composition may really crystallise or unmix. VASP then calculated the cells in r²SCAN+rVV10 at one k-point, without spin. A cell counts as relaxed if no force is over 0.15 eV/Å. A learned potential proposes how the ions follow a strain or a field, and directions in which it slides are pinned. That can leave one cell's modulus a fifth too high. The moduli are Voigt's averages, an upper bound. Neighbours are counted within 0.4 Å of the sum of their covalent radii but not across four-membered rings, and their means are over the atoms other than hydrogen. The mean bond length averages each kind of bond's median, and leaves out bonds to hydrogen. The formation energy is from the elements' crystals and molecules, whose runs had their own cutoff and k-meshes, with no correction. The electrons' responses are plain r²SCAN's. The spectrum is of independent electrons on a finer mesh, with the empty bands raised by HSE06's shift. The index is at 633 nm, from ε∞ in a finite field, with that spectrum's dispersion. A defect's absorption can pull a cell's index below √ε∞.", "check_against_measurements": {"summary": "Against measurements on deposited films, at their measured densities, this method's mean error, and its root-mean-square error in a change, were: Young's modulus 15% high and 31% (9 cases, and 4 with no value); index 31% high and 76% (10 cases, and 7 with no value); dielectric constant κ 4% low and 23% (13 cases, and 1 with no value). Over amorphous materials of all sorts, they were 1% high and 2% for 50 bond lengths, and 1% high and 13% for 53 coordination numbers. The index did no better than predicting no change. No formation energy or thermal conductivity was compared.", "properties": {"Young's modulus": {"bar": "missed, with an error in a change of 31%, against a bar of 22% and 143% for predicting no change", "least_change_taken_as_resolved": "37%"}, "dielectric constant κ": {"bar": "missed, with an error in a change of 23%, against a bar of 15% and 40% for predicting no change", "least_change_taken_as_resolved": "27%"}, "mean bond length": {"bar": "missed, with an error in a change of 2.7% among films, against a bar of 2% and 22% for predicting no change", "least_change_taken_as_resolved": "4%"}, "mean coordination number": {"bar": "missed, with an error in a change of 13% (15% among films), against a bar of 10% and 69% for predicting no change", "least_change_taken_as_resolved": "17%"}}, "failed": {"refractive index": "an error in a change of 76%, against a bar of 3.5% and 18% for predicting no change"}}, "atoms_in_the_cell": {"B": 77, "H": 5, "Si": 19}, "density_g_per_cm3": 1.987, "youngs_modulus_gpa": 162.099, "mean_coordination": 5.406, "mean_bond_length_angstrom": 1.882, "formation_energy_ev_per_atom": 0.299, "pressure_gpa": -3.506, "bulk_modulus_gpa": 96.515, "shear_modulus_gpa": 66.43, "hse06_gap_between_levels_at_gamma_ev": 0.46, "failures": ["It gave no response to a field. The electrons didn't reach self-consistency."], "structure_from_the_learned_potential": {"cubic_cell_side_angstrom": 10.464, "positions_angstrom": {"B": [[1.944, 8.102, 7.963], [0.429, 6.295, 2.855], [10.099, 7.959, 5.271], [8.008, 3.231, 0.307], [8.747, 7.897, 4.05], [6.205, 9.79, 3.553], [0.913, 5.481, 1.418], [6.868, 2.802, 9.375], [0.481, 9.685, 5.111], [7.706, 0.107, 9.828], [1.334, 4.973, 7.861], [5.179, 5.425, 8.641], [7.703, 9.064, 9.18], [9.345, 8.679, 8.606], [9.617, 7.774, 0.918], [5.472, 3.677, 8.781], [3.482, 9.795, 10.294], [2.465, 7.934, 6.129], [5.377, 2.296, 5.033], [3.279, 8.966, 7.268], [0.824, 8.319, 0.782], [4.691, 10.394, 2.792], [8.75, 2.746, 9.22], [6.596, 6.415, 8.511], [8.641, 7.864, 10.028], [2.98, 3.701, 5.824], [4.383, 0.818, 5.887], [7.947, 6.271, 9.663], [3.688, 6.125, 9.536], [7.68, 1.375, 8.581], [6.347, 1.181, 9.814], [4.203, 8.114, 6.067], [6.423, 8.207, 8.2], [0.655, 6.644, 4.444], [2.192, 6.509, 7.12], [5.587, 0.137, 7.235], [10.439, 0.022, 8.753], [4.774, 3.826, 5.687], [3.109, 9.774, 2.997], [3.668, 5.781, 7.798], [9.503, 6.755, 8.928], [1.19, 7.817, 3.036], [2.681, 3.855, 7.642], [3.699, 2.317, 5.15], [3.722, 5.202, 4.948], [3.517, 8.786, 8.923], [4.005, 0.016, 7.432], [6.962, 0.536, 0.918], [7.511, 9.199, 4.458], [2.17, 6.392, 8.787], [7.275, 7.199, 7.036], [8.022, 9.929, 5.972], [4.469, 4.153, 7.423], [7.276, 0.385, 7.166], [4.947, 8.858, 7.539], [10.413, 10.42, 3.63], [9.226, 9.469, 4.711], [5.99, 9.836, 1.812], [3.834, 2.923, 8.638], [0.614, 9.074, 8.346], [9.722, 6.13, 1.586], [7.923, 8.908, 7.467], [8.268, 5.93, 7.94], [8.758, 0.515, 0.708], [9.405, 2.148, 0.352], [9.578, 7.49, 2.653], [9.219, 1.001, 9.469], [6.549, 2.308, 0.663], [6.871, 7.658, 9.825], [0.489, 6.71, 0.357], [4.16, 9.506, 1.399], [8.036, 1.899, 1.518], [0.542, 5.922, 9.233], [3.597, 6.5, 6.105], [1.488, 9.494, 3.543], [1.357, 8.171, 4.854], [1.794, 7.035, 1.575]], "H": [[1.28, 4.365, 1.254], [10.34, 1.144, 3.552], [3.314, 5.189, 3.806], [0.013, 2.498, 0.743], [8.184, 2.144, 2.682]], "Si": [[9.31, 7.465, 6.991], [1.477, 9.832, 10.202], [9.908, 9.632, 1.813], [1.646, 5.267, 5.592], [3.572, 7.458, 0.651], [0.808, 0.327, 6.865], [7.041, 7.216, 5.084], [6.134, 5.551, 2.14], [4.357, 9.581, 4.702], [4.329, 1.94, 3.215], [6.416, 0.618, 5.171], [2.761, 1.761, 7.058], [4.413, 0.939, 9.229], [8.115, 5.126, 0.881], [4.033, 4.265, 10.207], [5.705, 5.44, 4.41], [5.881, 7.864, 1.155], [5.136, 3.434, 1.576], [9.647, 4.439, 8.271]]}}, "structure_relaxed_by_dft": {"cubic_cell_side_angstrom": 10.464, "positions_angstrom": {"B": [[1.903, 8.066, 7.915], [10.327, 6.327, 3.139], [10.082, 7.898, 5.246], [8.006, 3.222, 0.286], [8.654, 7.936, 4.05], [6.181, 9.722, 3.503], [1.082, 5.828, 1.893], [6.878, 2.798, 9.359], [0.511, 9.545, 5.049], [7.689, 0.089, 9.837], [1.281, 4.93, 7.954], [5.17, 5.435, 8.632], [7.707, 9.054, 9.175], [9.324, 8.679, 8.573], [9.601, 7.751, 0.899], [5.491, 3.661, 8.733], [3.437, 9.93, 10.312], [2.428, 7.881, 6.153], [5.469, 2.25, 5.034], [3.274, 8.941, 7.263], [0.754, 8.361, 0.723], [4.711, 10.392, 2.81], [8.738, 2.728, 9.201], [6.612, 6.401, 8.487], [8.657, 7.85, 9.99], [3.165, 3.724, 5.921], [4.387, 0.79, 5.866], [7.982, 6.245, 9.625], [3.716, 6.118, 9.572], [7.674, 1.357, 8.585], [6.335, 1.17, 9.802], [4.167, 8.11, 6.069], [6.424, 8.196, 8.192], [0.563, 6.489, 4.561], [2.135, 6.454, 7.144], [5.556, 0.143, 7.166], [10.351, 10.458, 8.655], [4.895, 3.789, 5.65], [3.153, 9.68, 2.969], [3.648, 5.78, 7.83], [9.523, 6.792, 8.856], [1.188, 7.411, 3.099], [2.652, 3.797, 7.783], [3.766, 2.278, 5.133], [3.838, 5.312, 4.867], [3.555, 9.084, 8.848], [3.958, 0.049, 7.447], [6.956, 0.561, 0.904], [7.475, 9.299, 4.478], [2.186, 6.331, 8.806], [7.259, 7.207, 7.009], [8.099, 9.994, 5.967], [4.404, 4.125, 7.416], [7.289, 0.423, 7.18], [4.96, 8.867, 7.559], [0.073, 10.275, 3.541], [9.248, 9.463, 4.703], [5.973, 9.853, 1.764], [3.847, 2.905, 8.717], [0.616, 9.089, 8.248], [9.737, 6.086, 1.609], [7.917, 8.914, 7.444], [8.286, 5.919, 7.877], [8.749, 0.506, 0.711], [9.404, 2.14, 0.345], [9.327, 7.554, 2.567], [9.205, 0.992, 9.474], [6.539, 2.308, 0.648], [6.893, 7.638, 9.808], [0.55, 6.661, 0.488], [4.162, 9.566, 1.393], [8.032, 1.902, 1.507], [0.562, 6.114, 9.324], [3.591, 6.484, 6.157], [1.593, 9.283, 3.512], [1.361, 8.007, 4.822], [1.868, 7.304, 1.502]], "H": [[1.627, 4.775, 2.042], [0.083, 1.013, 3.485], [3.219, 5.242, 3.819], [0.011, 2.51, 0.734], [8.182, 2.165, 2.666]], "Si": [[9.292, 7.469, 6.954], [1.446, 9.777, 10.051], [9.829, 9.602, 1.776], [1.864, 5.246, 5.522], [3.589, 7.635, 0.547], [0.551, 0.384, 6.681], [7.016, 7.242, 5.067], [6.178, 5.5, 2.072], [4.34, 9.587, 4.699], [4.286, 1.948, 3.231], [6.505, 0.594, 5.267], [2.628, 1.75, 6.926], [4.416, 0.976, 9.217], [8.167, 5.102, 0.817], [3.986, 4.244, 10.225], [5.761, 5.427, 4.342], [5.881, 7.864, 1.128], [5.114, 3.405, 1.57], [9.619, 4.376, 8.153]]}}, "run_times": ["melt and quenches on learned NEPs in LAMMPS, and an anneal on PET-MAD-S 1.6, 6 runs (101 to 104 atoms): 5,198 to 5,326 s each on 4 vCPUs (AMD EPYC).", "r²SCAN+rVV10 relaxation in VASP, 6 runs (101 to 104 atoms): 459 to 1,409 s each on 16 vCPUs (AMD EPYC, Intel Xeon).", "r²SCAN response to a field in VASP, 3 runs (104 atoms): 425 to 1,667 s each on 16 vCPUs (AMD EPYC, Intel Xeon).", "a step, with no result, 2 runs: 2,999 to 5,536 s each on 16 vCPUs (AMD EPYC, Intel Xeon).", "r²SCAN+rVV10 force constants in VASP, 3 runs (104 atoms): 327 to 569 s each on 16 vCPUs (Intel Xeon).", "r²SCAN+rVV10 elastic constants in VASP, 6 runs (101 to 104 atoms): 642 to 1,523 s each on 16 vCPUs (AMD EPYC, Intel Xeon).", "HSE06 levels in VASP, 4 runs (101 to 104 atoms): 39 to 74 s each on 16 vCPUs (AMD EPYC, Intel Xeon).", "r²SCAN optical spectrum in VASP, 4 runs (101 to 104 atoms): 217 to 264 s each on 16 vCPUs (AMD EPYC, Intel Xeon).", "r²SCAN response to a field in VASP, with no result: 2,453 s on 16 vCPUs (Intel Xeon)."]}